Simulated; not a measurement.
{"material": "amorphous SiO₂/largely crystalline HfO₂ with an oxide layer of 75% Nb and 25% Al", "family": "dipole layers between amorphous silica and largely crystalline hafnia", "design": {"dopant": "Nb", "codopant": "Al", "share": 25}, "added_cations_1e14_per_cm2": {"Al": 1.81, "Nb": 5.44}, "method": "Learned potentials made this structure. NEP89 quenched the two films, and PET-MAD relaxed them, and then, with every mass set to 25 u, melted the middle of the stack at 5000 K, held it at 3200 K for 4.5 ps, cooled it to 1400 K in 9 ps and then to 100 K, and relaxed it. r²SCAN at 500 eV (PAW, Γ point, dipole correction) then relaxed it for up to 12 steps, towards 0.12 eV/Å. Atoms tagged 0 stayed where the potentials put them, and those tagged 2 moved as one body. The undoped stacks' and crystalline oxides' values were calculated beforehand in the DFT code, with the same PAW files. A threshold shift is the vacuum step of a blank, which is the same stack with a layer of HfO₂, less this stack's.", "check_against_measurements": "This method missed its check: for six elements, differences between mean shifts were 0.32 V off, where 0.25 was allowed and predicting no change gives 0.44. That supports a large change's direction, and not its size. The other quantities are unchecked. Measured with Al alone, in other stacks: +40 mV for each 10¹⁴/cm² (Suarez-Segovia et al., IEEE Electron Device Letters), and +0.12 V for 0.56 nm of its oxide (Zheng et al., IEEE Transactions on Electron Devices, 2022). No measured shift was compared for Nb.", "limits": "There is no silicon channel, gate metal or fixed charge, and the layer was put at the interface by hand. The potentials have no explicit long-range electrostatics. PET-MAD's energies favour large dipoles more than r²SCAN's do, so it probably exaggerates differences between layers. The slab's free faces can set its gap. The melt's height is fixed by an assumed volume for each oxide, which the added thickness mostly repeats.", "note": "This is one small glass. Its step scatters from glass to glass by 0.6 to 1.2 V, depending on the layer, so only the mean of many is a prediction. A state's shares are as the DFT code divides it among the atoms, and another division would give other shares.", "zero_of_the_shifts": "The blank only adds HfO₂ to HfO₂, which should shift nothing, yet its vacuum step lies 0.26 ± 0.05 V from that of the stack with no layer, for an unknown cause. So the zero of these shifts is unsure by about that much, and those from the blank were mostly more negative than the measured ones. This layer's mean shift is negative from the blank and positive from the stack with no layer, so the calculation doesn't show which way it moves a threshold.", "threshold_shift_of_all_cells_V": {"mean": -0.023, "standard_error": 0.067, "cells": 127, "mean_from_the_stack_with_no_layer": 0.238}, "r2SCAN": {"vacuum_step_hafnia_less_silica_eV": -1.598, "slab_gap_eV": 3.102, "highest_filled_state_shares": {"Si": 0.0, "O": 0.93, "Hf": 0.07, "Nb": 0.0, "Al": 0.0}, "lowest_empty_state_shares": {"Si": 0.0, "O": 0.31, "Hf": 0.06, "Nb": 0.62, "Al": 0.0}, "threshold_shift_V": 0.071, "largest_force_left_eV_per_angstrom": 0.143, "dopants": {"Al": {"effective_coordination_number": 4.35, "oxygen_bond_angstrom": 1.787, "share_of_its_oxygens_on_Si": 0.56, "share_of_its_oxygens_on_Hf": 0.33}, "Nb": {"effective_coordination_number": 4.57, "oxygen_bond_angstrom": 1.915, "share_of_its_oxygens_on_Si": 0.09, "share_of_its_oxygens_on_Hf": 0.55}}, "Si_O_Si_bridges": 46, "oxygens_on_one_Si": 5, "O_O_bonds": 0}, "structure_from_the_learned_potentials": {"cell_angstrom": [10.5, 10.5, 30.0], "elements": "Si Si O O Si O Si O Si Si O O O O O O Si O O Si O O Si O O O O O Si O O O O Si O O Si Si O O Si O Si Si O O Si Si O O O O O O Si O O O O O O O Si O O Si O Si Si O O Si O O O Hf Hf O Hf Hf O Hf Hf O O O O O O Hf O O O O O O O O O Hf Hf O O O Hf Hf O O O Hf O O O O Hf O Hf O O Hf Hf O Hf Hf Hf Hf O O O O O Hf O Hf O O O O O Hf O O O Hf O O O Nb O Nb Nb Al O O O O O O O O O O O Nb Al Nb O O O Nb", "tags": "10101111000111100010000110110000000110011110001110101001110001100001000111221222111212212211122122212112111212222121112212112121112222112121112211111111111111111111111111", "positions_angstrom": [[1.0, 4.18, 11.884], [3.743, 7.962, 6.471], [9.847, 7.755, 12.978], [6.683, 7.696, 8.366], [9.774, 6.35, 12.154], [1.261, 7.842, 9.782], [6.333, 9.573, 12.18], [2.728, 5.632, 9.552], [7.82, 4.75, 7.524], [2.595, 2.684, 7.801], [5.491, 1.182, 6.638], [3.508, 0.696, 13.305], [4.36, 5.73, 12.531], [0.177, 3.334, 13.023], [6.066, 9.81, 10.602], [7.615, 5.301, 9.043], [2.109, 6.927, 8.781], [10.08, 1.79, 8.637], [6.246, 6.607, 10.888], [6.416, 6.373, 9.251], [4.412, 10.348, 8.6], [3.906, 3.559, 8.12], [4.159, 0.345, 7.063], [7.852, 9.268, 12.463], [5.437, 8.308, 12.678], [9.396, 4.462, 7.361], [4.882, 3.0, 12.902], [4.422, 1.242, 10.944], [6.806, 7.455, 6.754], [1.114, 6.364, 7.649], [6.284, 1.548, 9.134], [2.072, 2.208, 9.237], [2.573, 7.153, 5.619], [4.028, 4.717, 9.241], [5.128, 5.672, 8.588], [0.421, 3.774, 10.412], [10.141, 8.034, 9.857], [6.64, 1.864, 7.569], [7.368, 5.939, 6.499], [2.544, 3.816, 12.148], [10.466, 1.514, 13.075], [0.792, 5.746, 12.156], [9.459, 9.207, 12.361], [9.496, 8.738, 6.826], [3.752, 9.564, 6.171], [1.523, 3.654, 7.127], [4.659, 1.421, 12.534], [0.565, 2.209, 9.923], [4.614, 4.063, 10.572], [0.493, 5.216, 5.431], [8.799, 5.234, 12.742], [6.892, 3.44, 7.292], [1.014, 1.427, 14.4], [9.544, 8.254, 8.388], [1.056, 6.641, 6.057], [9.447, 6.769, 10.6], [9.867, 9.318, 10.789], [0.389, 1.437, 11.37], [3.296, 7.754, 8.036], [2.926, 1.389, 6.91], [8.011, 1.134, 7.171], [10.106, 10.384, 13.185], [4.099, 4.193, 12.092], [10.473, 7.84, 5.874], [5.292, 7.533, 6.139], [9.605, 1.288, 7.143], [10.063, 10.273, 6.761], [5.28, 0.48, 9.808], [0.107, 3.94, 6.423], [7.954, 8.522, 6.284], [10.096, 2.412, 6.035], [5.683, 6.695, 12.448], [3.232, 5.245, 19.494], [3.112, 1.135, 16.24], [1.898, 4.076, 22.752], [8.617, 0.575, 24.134], [1.36, 1.323, 17.277], [4.616, 7.58, 22.558], [3.37, 0.577, 24.143], [6.031, 2.326, 23.033], [5.797, 1.693, 15.843], [1.669, 7.379, 20.061], [10.207, 9.912, 19.191], [9.868, 4.079, 22.547], [1.708, 6.773, 18.168], [9.867, 0.578, 22.551], [4.666, 2.33, 24.51], [7.358, 7.45, 19.163], [4.616, 0.581, 22.555], [0.784, 5.827, 23.033], [9.804, 4.636, 15.359], [0.629, 6.915, 15.851], [10.074, 1.265, 18.484], [9.865, 7.578, 22.548], [1.897, 7.579, 22.753], [6.894, 1.402, 18.377], [9.915, 2.33, 24.508], [7.475, 9.328, 24.557], [7.474, 5.823, 24.562], [5.362, 8.305, 19.256], [6.031, 9.327, 23.035], [4.844, 0.206, 19.499], [7.447, 9.992, 15.167], [2.224, 2.327, 24.569], [8.43, 7.868, 20.801], [6.788, 0.69, 20.194], [5.86, 5.297, 20.731], [2.225, 9.328, 24.568], [1.328, 9.635, 20.618], [3.369, 7.577, 24.145], [7.146, 0.577, 22.742], [4.616, 4.084, 22.558], [1.896, 0.577, 22.755], [0.504, 2.578, 20.911], [0.784, 2.327, 23.037], [5.99, 2.343, 20.945], [7.184, 5.366, 19.261], [10.179, 7.915, 19.768], [9.916, 9.323, 24.508], [8.62, 7.573, 24.134], [8.875, 2.918, 17.796], [7.473, 2.324, 24.556], [3.048, 0.511, 20.609], [4.4, 3.804, 20.434], [0.783, 9.326, 23.036], [4.847, 1.47, 17.676], [7.147, 4.077, 22.743], [3.493, 8.248, 19.85], [0.405, 3.024, 16.968], [8.574, 10.006, 20.314], [7.143, 7.575, 22.75], [3.369, 4.077, 24.144], [9.915, 5.824, 24.505], [8.619, 4.074, 24.132], [3.208, 2.35, 21.048], [5.902, 9.261, 17.552], [4.666, 5.828, 24.519], [4.692, 3.222, 18.472], [2.223, 5.828, 24.564], [10.074, 4.199, 20.498], [7.47, 7.007, 16.16], [10.051, 4.839, 18.347], [4.668, 9.33, 24.514], [6.029, 5.825, 23.041], [5.332, 6.381, 18.388], [0.891, 5.763, 20.946], [8.526, 1.714, 16.204], [0.494, 5.072, 16.698], [8.956, 9.247, 17.59], [1.808, 8.222, 16.413], [6.668, 5.279, 15.523], [2.496, 0.548, 14.634], [4.986, 5.124, 16.138], [8.56, 5.854, 20.707], [2.607, 1.206, 18.768], [7.47, 4.471, 17.337], [8.842, 2.033, 13.527], [3.532, 7.486, 16.694], [1.125, 9.674, 17.555], [6.454, 6.176, 13.799], [6.051, 0.559, 12.943], [8.321, 3.472, 19.667], [2.37, 4.708, 16.634], [7.494, 8.807, 16.636], [9.08, 3.888, 13.828], [7.357, 1.425, 14.887], [7.377, 3.707, 14.666], [2.141, 9.336, 15.015], [6.32, 9.143, 20.884], [3.608, 5.779, 17.696]]}, "structure_after_r2SCAN": {"cell_angstrom": [10.5, 10.5, 30.0], "elements": "Si Si O O Si O Si O Si Si O O O O O O Si O O Si O O Si O O O O O Si O O O O Si O O Si Si O O Si O Si Si O O Si Si O O O O O O Si O O O O O O O Si O O Si O Si Si O O Si O O O Hf Hf O Hf Hf O Hf Hf O O O O O O Hf O O O O O O O O O Hf Hf O O O Hf Hf O O O Hf O O O O Hf O Hf O O Hf Hf O Hf Hf Hf Hf O O O O O Hf O Hf O O O O O Hf O O O Hf O O O Nb O Nb Nb Al O O O O O O O O O O O Nb Al Nb O O O Nb", "tags": "10101111000111100010000110110000000110011110001110101001110001100001000111221222111212212211122122212112111212222121112212112121112222112121112211111111111111111111111111", "positions_angstrom": [[0.951, 4.166, 11.906], [3.743, 7.962, 6.471], [9.689, 7.723, 12.913], [6.683, 7.696, 8.366], [9.723, 6.319, 12.091], [1.276, 7.867, 9.778], [6.223, 9.584, 12.142], [2.72, 5.626, 9.552], [7.82, 4.75, 7.524], [2.595, 2.684, 7.801], [5.491, 1.182, 6.638], [3.274, 0.748, 13.004], [4.278, 5.774, 12.502], [0.162, 3.297, 13.063], [5.988, 9.809, 10.571], [7.615, 5.301, 9.043], [2.109, 6.927, 8.781], [10.08, 1.79, 8.637], [6.201, 6.674, 10.845], [6.416, 6.373, 9.251], [4.412, 10.348, 8.6], [3.906, 3.559, 8.12], [4.159, 0.345, 7.063], [7.747, 9.306, 12.408], [5.299, 8.346, 12.643], [9.396, 4.462, 7.361], [4.788, 3.007, 12.878], [4.38, 1.34, 10.818], [6.806, 7.455, 6.754], [1.114, 6.364, 7.649], [6.284, 1.548, 9.134], [2.072, 2.208, 9.237], [2.573, 7.153, 5.619], [4.028, 4.717, 9.241], [5.128, 5.672, 8.588], [0.384, 3.757, 10.431], [10.155, 8.029, 9.838], [6.64, 1.864, 7.569], [7.368, 5.939, 6.499], [2.502, 3.82, 12.113], [10.357, 1.487, 13.011], [0.746, 5.73, 12.205], [9.348, 9.19, 12.313], [9.496, 8.738, 6.826], [3.752, 9.564, 6.171], [1.523, 3.654, 7.127], [4.52, 1.472, 12.406], [0.564, 2.206, 9.914], [4.616, 4.091, 10.582], [0.493, 5.216, 5.431], [8.753, 5.161, 12.582], [6.892, 3.44, 7.292], [0.875, 1.319, 14.436], [9.544, 8.254, 8.388], [1.056, 6.641, 6.057], [9.488, 6.729, 10.53], [9.803, 9.297, 10.763], [0.37, 1.419, 11.355], [3.296, 7.754, 8.036], [2.926, 1.389, 6.91], [8.011, 1.134, 7.171], [10.025, 10.351, 13.141], [4.044, 4.23, 12.077], [10.473, 7.84, 5.874], [5.292, 7.533, 6.139], [9.605, 1.288, 7.143], [10.063, 10.273, 6.761], [5.263, 0.502, 9.777], [0.107, 3.94, 6.423], [7.954, 8.522, 6.284], [10.096, 2.412, 6.035], [5.59, 6.749, 12.356], [2.977, 5.262, 19.02], [3.013, 0.918, 15.932], [1.641, 4.152, 22.34], [8.361, 0.651, 23.722], [1.124, 1.338, 16.729], [4.359, 7.656, 22.147], [3.114, 0.653, 23.732], [5.775, 2.402, 22.621], [5.547, 1.758, 15.554], [1.336, 7.411, 19.581], [9.945, 10.051, 18.794], [9.612, 4.155, 22.136], [1.366, 6.727, 17.689], [9.611, 0.654, 22.14], [4.41, 2.406, 24.098], [7.109, 7.509, 18.762], [4.36, 0.657, 22.144], [0.528, 5.903, 22.622], [9.413, 4.559, 15.326], [0.395, 6.89, 15.376], [9.916, 1.363, 17.982], [9.609, 7.654, 22.137], [1.64, 7.655, 22.342], [6.516, 1.264, 18.02], [9.658, 2.406, 24.096], [7.218, 9.404, 24.146], [7.218, 5.899, 24.151], [5.067, 8.308, 18.912], [5.775, 9.403, 22.624], [4.498, 0.208, 19.226], [7.178, 10.046, 14.949], [1.968, 2.403, 24.157], [8.177, 7.952, 20.382], [6.49, 0.715, 19.843], [5.603, 5.407, 20.349], [1.969, 9.404, 24.156], [1.059, 9.705, 20.203], [3.113, 7.653, 23.734], [6.89, 0.653, 22.33], [4.36, 4.16, 22.146], [1.64, 0.653, 22.344], [0.269, 2.591, 20.509], [0.527, 2.403, 22.625], [5.758, 2.437, 20.53], [6.965, 5.416, 18.905], [9.899, 8.01, 19.323], [9.659, 9.399, 24.096], [8.364, 7.649, 23.723], [8.85, 3.133, 17.28], [7.217, 2.4, 24.145], [2.698, 0.656, 20.183], [4.164, 3.87, 20.01], [0.526, 9.402, 22.625], [4.545, 1.428, 17.374], [6.89, 4.153, 22.331], [3.185, 8.154, 19.371], [0.42, 3.152, 16.607], [8.329, 10.093, 19.928], [6.887, 7.651, 22.338], [3.113, 4.153, 23.733], [9.659, 5.9, 24.093], [8.363, 4.15, 23.721], [2.949, 2.478, 20.646], [5.56, 9.258, 17.226], [4.41, 5.904, 24.108], [4.465, 3.242, 18.086], [1.967, 5.904, 24.153], [9.847, 4.226, 20.103], [7.274, 7.055, 15.904], [9.96, 4.911, 18.028], [4.412, 9.406, 24.102], [5.773, 5.901, 22.629], [5.143, 6.384, 17.995], [0.653, 5.82, 20.535], [8.31, 1.75, 15.946], [0.411, 5.184, 16.398], [8.686, 9.347, 17.277], [1.554, 8.214, 15.995], [6.562, 5.29, 15.258], [2.386, 0.392, 14.36], [4.838, 5.179, 15.738], [8.336, 5.919, 20.308], [2.331, 1.268, 18.321], [7.264, 4.547, 17.009], [8.748, 2.012, 13.324], [3.301, 7.562, 16.395], [0.865, 9.64, 17.106], [6.506, 6.218, 13.564], [5.882, 0.582, 12.855], [8.165, 3.52, 19.175], [2.25, 4.814, 16.121], [7.21, 8.843, 16.381], [8.933, 3.83, 13.685], [7.095, 1.497, 14.642], [7.173, 3.657, 14.367], [1.996, 9.187, 14.532], [6.084, 9.166, 20.491], [3.453, 5.823, 17.272]]}, "run_times": ["melt and quench of 2 cells with the learned potential PET-MAD, 64 runs (170 atoms): 2,141 to 6,332 s each on 4 vCPUs (AMD EPYC, Intel Xeon).", "r²SCAN relaxation, 128 runs (170 atoms): 119 to 1,205 s each on 16 vCPUs (AMD EPYC, Intel Xeon).", "HSE06 single point, 4 runs (170 atoms): 407 to 812 s each on 16 vCPUs (AMD EPYC)."]}